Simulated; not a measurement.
{"formula": "Zr3CoB7", "space_group": "Cmcm", "property": "optical response and colour of a metal", "method": {"name": "r²SCAN", "program": "dft", "known_error": "In our tests on 21 metals, its reflectance near 633 nm missed the measured one by 4 percentage points in the median, but by 19 to 28 in copper, TiN and AuAl₂, and in an earlier test by 38 in VN."}, "notes": ["The spectrum is that of independent particles, without local fields or spin–orbit coupling. The free electrons' damping isn't calculated, but taken as 0.1 eV. The transitions between bands are smeared by 0.1 eV, and their lifetimes, which would smooth peaks and dips, are left out.", "A reflectance is a flat surface's at normal incidence, and the colour is that of its mirror reflection in daylight. They and ε are means over polarisations. The film is free-standing and has that mean ε, and the sunlight is AM1.5G. The sphere is far smaller than the wavelength, and a value for a range is a mean over photon energy.", "The lowest plasmon is taken as the first energy at which ε₁ rises through zero with an ε₂ under 2, or under 5 if that zero is sharp. The strongest peak of energy loss can lie far higher. Over 8 eV ε₁ often grazes zero, so the plasmon can be many eV wide, and another zero could have counted. Its energy hasn't been tested against measurement.", "The remaining notes are on the crystal's structure and ground state.", "r²SCAN puts the magnetic metals Cr, Fe and Co too low in energy beside many of their compounds, so one that has been made can seem unstable, most of all where that element is among its competing phases."], "values": {"unscreened_plasma_energy_of_free_electrons_eV": 3.15, "least_unscreened_plasma_energy_over_polarisations_eV": 2.85, "polarisation_of_plasmon_and_onset": "along a", "lowest_plasmon_eV": 21.07, "interband_onset_eV": null, "reflectance_percent": {"450 nm": 44, "550 nm": 48, "633 nm": 50, "650 nm": 50}, "permittivity_at_633_nm": {"ε1": 4.7, "ε2": 19}, "interband_ε2": {"0.5 eV": 61, "0.75 eV": 42, "1 eV": 29, "1.25 eV": 24, "1.5 eV": 20, "2 eV": 19, "3 eV": 14, "5 eV": 9.6}, "colour_CIELAB": {"L*": 75, "a*": 1, "b*": 5, "C*": 5}, "sunlight_absorbed_by_an_opaque_piece_percent": 47, "daylight_through_a_10_nm_film_percent": 26, "width_of_hyperbolic_range_eV": 0.0, "absorption_of_a_small_sphere_in_water_um2_per_um3": {"400 to 700 nm": 13, "700 to 1350 nm": 5.6}, "mean_interband_ε2_from_800_to_2500_nm": 33}, "structure": {"cell": {"a": 3.268, "b": 14.856, "c": 9.012}, "sites": [["Zr", "4c", 0, 0.2464, 0.25], ["Zr", "8f", 0, 0.1059, 0.5551], ["Co", "4c", 0, 0.0509, 0.25], ["B", "4c", 0, 0.4454, 0.25], ["B", "8f", 0, 0.2738, 0.5328], ["B", "8f", 0, 0.3687, 0.6516], ["B", "8f", 0, 0.4829, 0.5933]], "relaxed_in": "r²SCAN", "starting_structure": "a calculated one from the Alexandria database"}, "ground_state": {"method": "r²SCAN", "program": "dft", "energy_above_hull_meV_per_atom": 84, "magnetic_order": "none"}, "notes_on_the_results": {"notes": ["The free electrons' plasma energy is 3.15 eV (3.5 along a, 3.1 along b and 2.9 along c). The plasmon is given for light polarised along a, where the crystal conducts best. That polarisation's ε₁ first rises through zero at 0.64 eV, but with an ε₂ of 49 that is too damped to count as a plasmon. The lowest zero that is sharp, or has little loss, is the plasmon at 21.07 eV.", "For light polarised along a, the ε₂ of the transitions between bands is already over 1 at 0.3 eV, the lowest energy that is looked at, so no onset is given. A clear window, in which it stays under 1 just above the plasmon, is looked for only where the plasmon lies under 5 eV.", "At 633 nm, by axis, ε is 6.5 + 21i along a, −0.78 + 20i along b and 8.5 + 17i along c. Depending on the polarisation, it reflects 50% along a, 54% along b and 46% along c, a contrast of 8 points.", "The absorption of a small sphere of it in water has no strong, clear peak between 0.5 and 5 eV, but rises to 46 μm² per μm³ by 5 eV. The sphere's plasmon needs ε₁ near −3.5 and a small ε₂.", "From 5.73 eV to 8 eV, the highest that is looked at, ε₁ is negative for one polarisation and positive for another, and that is the widest of several such stretches. But to count as hyperbolic it has to be larger in size than ε₂ in both, and no such range is 0.05 eV wide. Within that stretch it comes nearest at 6.68 eV, where ε is −1.3 + 8.0i along a, 1.0 + 8.3i along b and 0.67 + 8.2i along c."]}, "run_times": {"this_property": ["r²SCAN single point with independent-particle optics (22 atoms, 270 k-points, 191 bands, k·p interpolation between the k-points): 59 s on 16 vCPUs (AMD EPYC)."]}}